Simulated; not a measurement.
{"formula": "Sc6Sn2B", "space_group": "Fm-3m", "property": "magnetic ground state among collinear orders", "method": {"name": "r²SCAN", "program": "dft", "known_error": "On metals with no moment on V to Ni or in an f shell in our tests, it told rightly whether a magnet has a net moment or is an antiferromagnet in 4 of 7, gave moments to 7 of 18 that have no magnetic order, and made weak magnets' moments several times too large. Its competing phases and elements may have used any of our builds. Put on one zero, their energies agreed within 0.13 meV per atom in nine of ten, but about one magnetic run in fifty ended in another state."}, "notes": ["The moments are spins alone, and a site's is that within a sphere whose radius is about 0.4 of its atom's shortest bond.", "The values with spin–orbit coupling rest on a further run, with no atom moved and the spins started along c. All the others leave it out.", "The polarisation is averaged over about 0.1 eV."], "caution": "Some of these results are doubtful; see the notes after them.", "values": {"magnetic_order": "ferromagnetic", "kind_of_order_is_decided_in_this_method": true, "net_moment_μB_per_formula_unit": 2.27, "magnetisation_T": 0.14, "site_moments_μB": {"Sc": 0.18, "Sn": -0.04, "B": -0.12}, "spin_polarisation_at_fermi_level_percent": 39, "with_spin_orbit": {"sizes_of_spin_moments_μB": {"Sc": 0.18}, "net_spin_moment_μB_per_formula_unit": 2.2}, "without_it_on_the_same_k_points": {"sizes_of_spin_moments_μB": {"Sc": 0.18}, "net_spin_moment_μB_per_formula_unit": 2.2}, "list_of_orders": [{"order": "parallel spins", "energy_meV_per_magnetic_atom": 0}, {"order": "no moments", "energy_meV_per_magnetic_atom": 11.8}]}, "structure": {"cell": {"a": 9.167}, "sites": [["Sc", "24e", 0.2493, 0, 0], ["Sn", "8c", 0.25, 0.25, 0.25], ["B", "4a", 0, 0, 0]], "relaxed_in": "r²SCAN", "starting_structure": "a calculated one from the Alexandria database"}, "ground_state": {"method": "r²SCAN", "program": "dft", "energy_above_hull_meV_per_atom": 15}, "notes_on_the_results": {"notes": ["By their coarse meshes of k-points, the list's energies can be several meV off.", "DFT often gives a metal weak moments that the real one lacks, so this one's may not be real.", "This is the lowest state found from ten collinear starts. The list's distances and energies, per Sc, are from rougher runs with fewer k-points, on the structure relaxed from parallel spins. With the two compared states relaxed and with the full k-points, the best other state lies 12.0 meV per Sc higher."]}}